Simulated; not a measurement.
{"formula": "AgGaSeS", "space_group": "Cc", "property": "spontaneous polarisation and its reversal", "method": {"name": "r²SCAN, with a search for a non-polar structure from which the Berry phase could be followed, at 0 K", "program": "The DFT code, with our own scripts for that search", "known_error": "The error of these figures isn't known, since our tests against measurement counted no such run."}, "notes": ["Of six far references that were found, DFT was given only the one that a learned potential, PET-OMat, chose after relaxing each itself. No value here is the potential's.", "References were sought only in the crystal's primitive cell. An antipolar order that needs a larger cell wasn't tried, and could lie far lower, even below the crystal.", "The search can miss a real ferroelectric, as in our tests it did NaNO₂, which reverses by turning its groups.", "The remaining notes are on the crystal's structure and ground state.", "r²SCAN puts Cu's and Ag's filled d levels too high, so such a compound's gap is typically 0.6 to 1.1 eV too narrow, and can close."], "caution": "Some of these results are doubtful; see the notes after them.", "values": {"spontaneous_polarisation_μC_per_cm2": null, "switching_barrier_upper_bound_meV_per_atom": null, "polar_well_depth_upper_bound_meV_per_atom": null, "ideal_switching_field_upper_bound_MV_per_cm": null}, "structure": {"cell": {"a": 8.315, "b": 8.338, "c": 6.71, "beta": 127.41}, "sites": [["Ag", "4a", 0, 0.1449, 0], ["Ga", "4a", 0.0147, 0.3787, 0.5024], ["Se", "4a", 0.1504, 0.1361, 0.746], ["S", "4a", 0.1206, 0.3995, 0.2571]], "relaxed_in": "r²SCAN", "starting_structure": "a calculated one from the Materials Project"}, "ground_state": {"method": "r²SCAN", "program": "dft", "energy_above_hull_meV_per_atom": 3, "magnetic_order": "none"}, "notes_on_the_results": {"notes": ["This run failed a check, so its figures are only in these notes, as calculated, and aren't given as values. The non-polar structure that was found is so distant that, without a firm path to it, it says little of the polar well.", "No polarisation or barrier is given. The reference is a non-polar structure halfway to the reversed crystal, but it has no gap, or one under 0.15 eV, in r²SCAN (whose gaps are usually too narrow). Each atom is taken straight to a nearby place of its kind in the reversed copy, so routes on which a group turns far, and most on which layers slide, aren't tried.", "Relaxed with its symmetry held, the reference has space group Imma, and came out 552 meV per atom above the crystal.", "With its own axes and origin, it has a = 5.809 Å, b = 8.034 Å and c = 7.827 Å, with Ag at 4e (0, 0.25, 0.2312), Ga at 4e (0, 0.25, 0.8601), Se at 4e (0, 0.25, 0.5663) and S at 4a (0, 0, 0).", "The reference lies so high that it says little of how firmly the crystal is polar, and no depth is given for the polar well.", "The search found only far references, which take a large shear, or a shift of over 1.2 Å for some atom or 0.56 Å as a root mean square. A real crystal may well not switch by so long a route."]}, "run_times": {"this_property": ["The learned potential PET-OMat, screening of polarisation-switching paths (8 atoms, 6 paths): 15 s on 4 vCPUs (AMD EPYC).", "r²SCAN relaxation (8 atoms, 60 k-points, 12 steps): 57 s on 4 vCPUs (Intel Xeon).", "r²SCAN relaxation, 2 runs (8 atoms): 14 s (224 k-points, 7 steps) and 35 s (500 k-points, 6 steps) on 16 vCPUs (Intel Xeon).", "Together these used 18 vCPU-minutes."]}}